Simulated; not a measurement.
{"formula": "AgGaS2", "space_group": "I-42d", "property": "sound speeds, the Debye temperature, and rough estimates of the thermal conductivity", "method": {"name": "Christoffel's equation for sound, starting from the crystal as relaxed in rVV10", "program": "VASP 6.6.1", "run_in": "rVV10", "by_quantity": ["Debye temperature, longitudinal speed of sound, transverse speed of sound: rVV10, from the elastic constants"], "in_general": "The elastic constants, from strained cells in the ground state's own method, give the speeds and the Debye temperature. Cahill's model gives the conductivity of a glass, and Slack's formula a rough one for the crystal, with no scattering calculated and the anharmonicity guessed from Poisson's ratio. In our test on 51 measured crystals, with r²SCAN's elastic constants, Slack's was typically off by a factor of 2.6, either way. The ground state's own program gives the stresses. Our own scripts fit the elastic constants to them, and apply the published formulas."}, "structure": {"cell": {"a": 5.816, "c": 10.57}, "sites": [["Ag", "4a", 0, 0, 0], ["Ga", "4b", 0, 0, 0.5], ["S", "8d", 0.2864, 0.25, 0.125]], "relaxed_in": "rVV10", "starting_structure": "a measured one from the Crystallography Open Database"}, "values": {"longitudinal_sound_speed_of_a_polycrystal_in_km/s": 4.4, "shear_sound_speed_of_a_polycrystal_in_km/s": 2.01, "Debye_mean_of_the_sound_speeds_in_km/s": 2.25, "highest_sound_speed_in_any_direction_in_km/s": 4.69, "lowest_sound_speed_in_any_direction_in_km/s": 1.59, "acoustic_impedance_of_a_polycrystal_in_MRayl": 19.7, "Debye_temperature_from_the_elastic_constants_in_K": 238, "least_lattice_thermal_conductivity_at_300_K_by_Cahill's_model_in_W/(m_K)": 0.56, "lattice_thermal_conductivity_at_300_K_by_Slack's_formula_in_W/(m_K)": 1.1}, "notes_on_the_results": {"notes": ["Sound, from the elastic constants by VASP's rVV10: in a polycrystal 4.40 km/s lengthwise and 2.01 in shear, from a bulk modulus of 62.5 GPa, a shear modulus of 18.2 GPa and a density of 4.49 g/cm³. Its acoustic impedance is 19.7 MRayl.", "The three waves' speeds in km/s are 4.27, 2.58 and 2.20 along a; 4.01, 2.20 and 2.20 along c. Over all directions they range from 1.59 to 4.69.", "Debye temperature: 238 K, from a mean speed of 2.25 km/s, which is over the single crystal's directions and weights the slowest waves most.", "Cahill's model gives 0.56 W/(m K) at 300 K for the conductivity that its lattice would have as a glass, which is roughly the least that it could have.", "Slack's formula gives 1.1 W/(m K) at 300 K, for 8 atoms in the primitive cell and a Grüneisen parameter of 2.28, which is only guessed from Poisson's ratio, 0.37. No scattering of phonons was calculated."]}, "run_times": {"this_calculation": ["The learned potential PET-OMat, finite-difference Hessian to precondition DFT's relaxation, 5 runs (8 atoms): 8 to 13 s each on 4 vCPUs (AMD EPYC), summing to 45 s.", "VASP, rVV10 relaxation in a fixed cell for the elastic constants, 5 runs (8 atoms, 288 k-points): from 68 s (1 step) to 9.6 min (4 steps) on 16 vCPUs (AMD EPYC), summing to 26 min.", "VASP, rVV10 single point for the elastic constants (8 atoms, 288 k-points): 80 s on 16 vCPUs (AMD EPYC).", "Together these used 7.4 vCPU-hours."]}}